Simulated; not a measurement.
{"formula": "Pu5Pb4", "space_group": "P6_3/mcm", "property": "plasma frequency and Fermi velocity", "method": {"name": "r²SCAN", "program": "The DFT code and BoltzTraP2 26.3.1", "known_error": "In our tests on 28 metals, its plasma frequencies missed the measured ones by 13% in the median and were mostly too high, most of all in the magnets Fe and FeSn, at 1.7 and 2.6 times the measured."}, "notes": ["BoltzTraP2 interpolated the bands from 112 irreducible k-points. The sums over the Fermi surface are at 300 K, without spin–orbit coupling. The plasma frequency is Drude's, unscreened. All electrons are taken to have one mean free path λ, which isn't calculated. Correlations that make electrons heavier are left out.", "In reality an actinide's 5f bands are much changed by spin–orbit coupling and by correlation, which are left out, so these figures are only a rough guide wherever those bands reach the Fermi level.", "These are the figures of the magnetic order that is given, and can change much with that order.", "The remaining notes are on the crystal's structure and ground state.", "A partly filled 5f shell has several states in r²SCAN, and a calculation can end in one that is up to 0.1 eV per atom above the lowest, with another gap and another ranking of the magnetic orders. In our tests, r²SCAN's volumes for metals with moments on plutonium ran from 6% too small to 10% too large.", "The ground state's moments on plutonium are the spins alone, without the orbital moments that spin–orbit coupling brings. The real moments on plutonium, and their order, may be quite different, and in many such metals they vanish.", "DFT can miss strong correlation in the 5f bands of plutonium, so the real states at the Fermi level may be quite different.", "r²SCAN can give a metal moments that are too large, or that the real one lacks, and can choose the wrong order."], "caution": "The crystal's structure or ground state is in some doubt; see the notes after the results.", "values": {"plasma_frequency_eV": 1.92, "rms_fermi_velocity_1e5_m_per_s": 1.83, "resistivity_times_mean_free_path_1e-16_ohm_m2": 43.8, "lowest_plasma_frequency_eV": 1.46, "highest_plasma_frequency_eV": 2.6, "resistivity_times_mean_free_path_along_best_axis_1e-16_ohm_m2": 24.9, "resistivity_times_mean_free_path_along_worst_axis_1e-16_ohm_m2": 70.6, "spin_polarisation_of_current_percent": -77}, "structure": {"cell": {"a": 9.573, "c": 6.592}, "sites": [["Pu", "4d", "1/3", "2/3", 0], ["Pu", "6g", 0.2979, 0, 0.25], ["Pb", "2b", 0, 0, 0], ["Pb", "6g", 0.6349, 0, 0.25]], "relaxed_in": "r²SCAN", "starting_structure": "a calculated one from the Open Quantum Materials Database"}, "ground_state": {"method": "r²SCAN", "program": "dft", "energy_above_hull_meV_per_atom": 0, "magnetic_order": "ferromagnetic"}, "notes_on_the_results": {"notes": ["The plasma frequency is 1.46 eV in the ab plane and 2.60 along c, with a root mean square of 1.92.", "The resistivity times λ is 70.6 × 10⁻¹⁶ Ω m² in the ab plane and 24.9 along c, with a harmonic mean of 43.8.", "The mean plasma frequency is 0.65 eV for the majority spin and 1.80 eV for the minority spin, which add in squares. In these sums the two spins have 1.07 and 0.15 states per eV and atom, with root-mean-square velocities of 0.66 and 4.92 × 10⁵ m/s. With one relaxation time, the current's spin polarisation is 77%, in favour of the minority spin.", "The remaining notes are on the crystal's structure and ground state.", "Learned potentials relaxed some other structures of this formula and put them higher, and DFT didn't calculate them, so one may still be lower."]}, "run_times": {"this_property": ["r²SCAN single point with band energies, 7 runs (18 atoms, 216 k-points, spin-polarised): from 2.6 min (bands at 20 k-points) to 5.9 min (bands at 160 k-points) on 16 vCPUs (AMD EPYC), summing to 26 min.", "BoltzTraP2, band interpolation and Boltzmann transport, 3 runs (18 atoms, 34 bands): from 5 s (20 irreducible k-points) to 8 s (112 irreducible k-points) on 4 vCPUs (Intel Xeon), summing to 19 s.", "Together these used 7.0 vCPU-hours."]}}